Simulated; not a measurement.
{"capacitor": "A film of polar (Pca2₁) Hf₀.₅Zr₀.₅O₂ (001), 8 cation planes thick, at the polar bulk's lattice, between Ti-ended TiN(111) electrodes, with Mo in place of all the outermost cations and 1 O added for each outermost cation at the top face", "model": "It's a periodic stack at 0 K, which starts as one domain with abrupt, coherent interfaces, though the search may move their outermost anions. One slab of the electrode joins the film's top to the next image's bottom, which shorts the capacitor. The cell's area is 79.2 Å², each plane has 6 of the film's cations, and the electrodes are strained onto it. The alloy is one ordered arrangement, with the same composition in every layer, so its gap can differ from a random alloy's. Unless a change is named, the film starts stoichiometric, with each face ending in half of a plane of O, one for each outermost cation. Polarisation is counted from the cubic fluorite's, with every O kept between its two planes of cations.", "method": "Plane-wave PAW DFT in VASP 6.6.1 at 520 eV, with 2 irreducible k-points, Gaussian smearing of 0.15 eV and no spin. For each face the learned potential PET-MAD proposed structures, from a basin-hopping search of the registry and the outermost atoms' places, at one orientation of the electrode. Where it found several low ones, they were ranked by three DFT steps each, in a film of 6 cation planes whose middle was held as in the bulk. The whole stack's atoms and its third cell vector were then relaxed in r²SCAN+rVV10, with PET-MAD proposing the steps. Every other method is a single point on that structure. A barrier is the distance from the Fermi level to the film's band edge, extrapolated to its outermost cations along the straight line of the electrostatic potential at its middle's atoms, whose slope is the field. In a polar (001) fluorite that line is fitted with a tail from each face, which falls to 31% a plane, so its field is the one that the middle would have without the faces' distortions. r²SCAN+rVV10's edges are those of a crystal that repeats the film's middle, on a Γ-centred mesh and without spin–orbit coupling. Each other method's edges are those, moved by its difference from r²SCAN+rVV10 in the bulk. r²SCAN+rVV10, PBEsol, LDA and RPBE, whose gaps are too small, are each self-consistent in the whole stack, as is TASK, whose gap is wider. The values with HSE06's edges keep r²SCAN+rVV10's potential and Fermi level in the stack. The polarisation is the Berry phase of the crystal that repeats the middle, and the displacement field adds the electrons' response to the film's field, by PBEsol's optical permittivity. A layer's offset is null where it lacks a fifth or more of the bulk's anions. A contact is a pair within 1.2 times the sum of its covalent radii, and isn't a bond where anions lie between two metals.", "known_errors": "These ideal interfaces miss our marks against measured ones, which are rough, oxidised and full of defects. Our 52 barriers with HSE06's edges are a mean of 0.6 eV (28%) off, counting three that we couldn't calculate as wholly wrong, and their changes between electrodes 0.47 eV (94%), with 71% of signs right. In GaN the Fermi level always came out too near the valence band, by up to 1.2 eV. In our own tests, HSE06 in the whole stack differed from its edges alone by a mean of 0.15 eV, and by up to 0.7 (25%). An electrode twice as thick moved two stacks' barriers by up to 0.07 eV (3%), and Quantum ESPRESSO matched VASP's PBEsol barriers to a mean of 0.01 eV (under 1%). The barriers' changes on switching also miss our mark. Eight are a mean of 0.7 eV (130%) from measured ones, which is worse than guessing no change. SrRuO₃'s screening length on BaTiO₃ is 2.1 and 3.4 times two measured ones. An electrode twice as thick moved two stacks' changes by 0.05 eV (14 and 10%). These energies have no measured values to be checked against. Faces of nearly the same energy can have very different barriers, and the search can miss a lower one. Between HfO₂, Hf₀.₅Zr₀.₅O₂ and ZrO₂ on one electrode, beyond the usual shift between those films, 30% of the barriers differed by over 0.25 eV (14% of their mean), and the worst by 2.5 eV, which can reverse the change on switching. So such a difference may come from the face that was found, and not from the film or electrode.", "numerical_checks": {"polarised_upwards": "The relaxation took 7 DFT points, and left a largest force of 0.025 eV/Å. With the faces' tails fitted, r²SCAN+rVV10's voltage across the film, as the top's barrier less the bottom's, is 0.63 V, where a plain line gives 0.78. A single point with spin ended with moments of up to 1.19 µB, on Mo, and an energy 0.749 eV a cell lower. A finer k-mesh moves PBEsol's barriers by up to 0.009 eV (0.2% of its gap), and the voltage across the film from 0.535 to 0.532 V (by 0%). Spin moves r²SCAN+rVV10's barriers by up to 0.032 eV (0.7% of its gap), and the voltage across the film from 0.634 to 0.692 V (by 9%).", "polarised_downwards": "The relaxation took 50 DFT points, and left a largest force of 0.154 eV/Å. With the faces' tails fitted, r²SCAN+rVV10's voltage across the film, as the top's barrier less the bottom's, is 0.32 V, where a plain line gives 0.49. A single point with spin ended with moments of up to 1.71 µB, on Mo, and an energy 0.887 eV a cell lower. A finer k-mesh moves PBEsol's barriers by up to 0.001 eV (0.0% of its gap), and the voltage across the film from 0.260 to 0.262 V (by 1%). Spin moves r²SCAN+rVV10's barriers by up to 0.043 eV (0.9% of its gap), and the voltage across the film from 0.321 to 0.395 V (by 23%)."}, "doubts": ["Some of these results are doubtful; see the notes after them."], "the_film's_bulk": {"lattice": "stress-free", "atoms_in_its_cell": 12, "that_cell's_r²SCAN+rVV10_edges_A": [5.245, 5.035, 5.057], "angles_deg": [90.0, 90.0, 90.0], "gaps_eV": {"r²SCAN+rVV10": 4.59, "PBEsol": 4.03, "LDA": 3.97, "RPBE": 4.14, "TASK": 5.33, "HSE06": 5.75}, "the_polar_phase's_r²SCAN+rVV10_polarisation_across_the_film_uC_per_cm2": 54.7, "its_PBEsol_optical_permittivity": 5.22}, "the_electrodes": {"crystal": "rock-salt TiN", "face": "Ti-ended TiN(111)", "r²SCAN+rVV10_bulk_a_b_c_A": [4.222, 4.222, 4.222], "principal_strains_to_fit_the_film_percent": [1.4, 1.2], "atomic_planes": 7, "atoms_in_its_first_plane": {"Ti": 10}}, "what_the_change_does": {"about": "These are against the same capacitor with no change. The changed face was searched afresh, so they include any change in its reconstruction or registry, which can outweigh a small change's own effect.", "without_the_change": "It stays polar, with 90% of the bulk's polarisation across its middle, though at a face it became distorted.", "polarised_upwards": {"outcome": "It stays polar, with 110% of the bulk's polarisation across its middle.", "shift_of_the_top's_electron_barrier_eV": {"r²SCAN+rVV10": 1.29, "PBEsol": 1.09, "LDA": 1.06, "RPBE": 1.17, "TASK": 1.54, "the_methods_agree_in_sign": "yes"}}, "polarised_downwards": {"outcome": "Its polarisation reversed.", "shift_of_the_top's_electron_barrier_eV": {"r²SCAN+rVV10": 0.37, "PBEsol": 0.3, "LDA": 0.28, "RPBE": 0.32, "TASK": 0.47, "the_methods_agree_in_sign": "yes"}}}, "polarised_upwards": {"outcome": "It stays polar, with 110% of the bulk's polarisation across its middle.", "between_the_outermost_cation_planes_A": 17.42, "barriers_at_the_bottom_and_top_eV": {"HSE06's edges on r²SCAN+rVV10's line-up": {"for_electrons": [1.47, 2.1], "for_holes": [4.33, 3.7]}, "r²SCAN+rVV10": {"for_electrons": [1.05, 1.68], "for_holes": [3.6, 2.96]}, "PBEsol": {"for_electrons": [0.87, 1.41], "for_holes": [3.2, 2.67]}, "LDA": {"for_electrons": [0.84, 1.36], "for_holes": [3.19, 2.67]}, "RPBE": {"for_electrons": [0.93, 1.49], "for_holes": [3.26, 2.7]}, "TASK": {"for_electrons": [1.31, 2.05], "for_holes": [4.07, 3.33]}, "PBEsol_on_a_finer_k-mesh": {"for_electrons": [0.87, 1.4], "for_holes": [3.21, 2.68]}, "r²SCAN+rVV10_with_spin": {"for_electrons": [1.02, 1.71], "for_holes": [3.62, 2.93]}}, "upward_field_in_the_film_MV_per_cm": {"r²SCAN+rVV10": 3.6, "PBEsol": 3.1, "LDA": 3.0, "RPBE": 3.2, "TASK": 4.2}, "r²SCAN+rVV10_in_the_middle": {"upward_polarisation_of_its_structure_at_no_field_uC_per_cm2": 60.2, "upward_displacement_field_uC_per_cm2": 61.9, "strain_across_the_film_percent": -0.1}, "r²SCAN+rVV10_cation_planes_from_the_bottom": {"height_A": [0.0, 2.49, 5.02, 7.55, 10.08, 12.6, 15.17, 17.42], "cations'_offset_above_their_layer's_anions_A": [null, 0.3, 0.31, 0.31, 0.32, 0.3, 0.34, -0.04], "that_offset_in_the_bulk_A": [0.29, 0.29, 0.29, 0.29, 0.29, 0.29, 0.29, 0.29], "states_at_the_Fermi_level_per_eV_and_cation": [0.21, 0.0091, 0.00095, 9.6e-05, 0.00023, 0.0026, 0.059, 1.3], "nearest_phase_of_each_pair_of_neighbouring_layers": ["polar upwards", "polar upwards", "polar upwards", "polar upwards", "polar upwards", "polar upwards", "polar upwards, but distorted"], "cations'_mean_Bader_charge_e": [2.23, 2.66, 2.67, 2.67, 2.67, 2.66, 2.6, 1.61]}, "r²SCAN+rVV10_interfaces": {"bottom": {"outermost_cations_to_the_electrode's_first_plane_A": 2.8, "that_plane's_buckling_A": 0.15, "outermost_non-metals'_heights_beyond_those_cations_A": {"O": [1.42, 1.46, 1.52, 1.55, 1.7, 1.7]}, "contacts_from_the_film_to_the_electrode": [{"pair": "O–Ti", "per_nm2": 22.7, "shortest_and_mean_A": [2.07, 2.15]}, {"pair": "Zr–Ti", "per_nm2": 12.6, "shortest_and_mean_A": [2.92, 3.43]}, {"pair": "Hf–Ti", "per_nm2": 13.9, "shortest_and_mean_A": [2.95, 3.48]}], "Bader_charge_of_the_electrode's_nearer_half_e_per_nm2": 6.17, "outermost_non-metals'_mean_Bader_charges_e": {"O": -1.4}, "search": "PET-MAD relaxed 192 structures, and DFT tried 4. In J/m² over the chosen one they had 0.05, 0.00, 0.08, 0.08 in r²SCAN+rVV10, roughly, and -0.01, 0.00, 0.02, 0.09 on PET-MAD."}, "top": {"outermost_cations_to_the_electrode's_first_plane_A": 2.6, "that_plane's_buckling_A": 0.32, "outermost_non-metals'_heights_beyond_those_cations_A": {"O": [1.07, 1.07, 1.17, 1.19, 1.45, 1.5, 1.51, 1.52, 1.56, 1.57, 1.57, 1.58]}, "contacts_from_the_film_to_the_electrode": [{"pair": "O–Ti", "per_nm2": 40.4, "shortest_and_mean_A": [1.93, 2.06]}, {"pair": "Mo–Ti", "per_nm2": 20.2, "shortest_and_mean_A": [2.58, 3.16]}], "the_film_is_reconstructed_here": "Its outermost cations lie up to 1.4 Å from the bulk's sites, and its atoms under the outermost cations lie up to 0.5 Å from the bulk's sites.", "Bader_charge_of_the_electrode's_nearer_half_e_per_nm2": 12.37, "outermost_non-metals'_mean_Bader_charges_e": {"O": -1.2}, "search": "PET-MAD relaxed 192 structures, and DFT tried 4. In J/m² over the chosen one they had 0.00, 0.27, 0.18, 0.41 in r²SCAN+rVV10, roughly, and 0.00, 0.16, 0.24, 0.32 on PET-MAD."}}, "r²SCAN+rVV10_structure": {"formula": "O102Hf21Zr21Mo6Ti40N30", "cell_A": [[5.245, 0.0, 0.0], [0.005, 15.105, 0.0], [0.558, -7.514, 30.002]], "only_these_atoms_are_printed": "those from 0.7 Å inside the outermost cations' planes to 3.7 Å outside", "atoms_x_y_z_A": "Ti 3.40 11.95 -2.89; Ti 0.80 10.44 -2.88; Ti 0.71 13.47 -2.84; Ti 3.27 14.96 -2.79; Ti 0.76 4.45 -2.79; Ti 3.41 2.85 -2.78; Ti 3.34 8.96 -2.77; Ti 0.68 1.38 -2.77; Ti 0.77 7.43 -2.74; Ti 3.37 5.92 -2.74; O 4.33 10.51 -1.70; O 1.70 11.98 -1.70; O 4.23 1.25 -1.55; O 1.44 14.90 -1.52; O 4.12 13.50 -1.46; O 1.44 9.03 -1.42; Hf 5.10 15.00 -0.06; Zr 2.52 7.54 -0.03; Zr 2.54 2.46 -0.01; Hf 5.17 4.95 -0.01; Hf 5.21 9.91 0.04; Zr 2.58 12.57 0.06; O 3.46 5.90 0.64; O 0.80 1.49 0.69; Mo 4.72 6.78 17.33; Mo 2.15 0.62 17.34; Mo 1.61 5.57 17.34; Mo 4.26 1.84 17.35; Mo 5.06 11.96 17.57; Mo 1.93 10.66 17.58; O 0.33 0.68 18.49; O 2.90 6.76 18.49; O 5.18 5.29 18.59; O 2.60 2.12 18.61; O 3.19 11.96 18.87; O 2.32 4.46 18.92; O 4.96 2.95 18.93; O 0.27 10.38 18.94; O 3.04 14.79 18.98; O 2.90 9.29 18.99; O 0.42 13.36 18.99; O 0.36 7.69 19.00; Ti 4.04 1.44 19.88; Ti 1.37 5.96 19.88; Ti 1.30 11.89 19.93; Ti 1.43 3.01 20.01; Ti 4.05 4.39 20.01; Ti 3.84 7.58 20.02; Ti 1.27 14.92 20.04; Ti 1.26 9.00 20.11; Ti 3.90 13.49 20.12; Ti 3.88 10.48 20.20"}}, "polarised_downwards": {"outcome": "Its polarisation reversed.", "between_the_outermost_cation_planes_A": 17.54, "barriers_at_the_bottom_and_top_eV": {"HSE06's edges on r²SCAN+rVV10's line-up": {"for_electrons": [1.4, 1.72], "for_holes": [4.35, 4.03]}, "r²SCAN+rVV10": {"for_electrons": [0.98, 1.3], "for_holes": [3.61, 3.29]}, "PBEsol": {"for_electrons": [0.82, 1.08], "for_holes": [3.21, 2.95]}, "LDA": {"for_electrons": [0.79, 1.04], "for_holes": [3.18, 2.93]}, "RPBE": {"for_electrons": [0.86, 1.15], "for_holes": [3.28, 2.99]}, "TASK": {"for_electrons": [1.2, 1.61], "for_holes": [4.13, 3.71]}, "PBEsol_on_a_finer_k-mesh": {"for_electrons": [0.82, 1.08], "for_holes": [3.21, 2.94]}, "r²SCAN+rVV10_with_spin": {"for_electrons": [0.95, 1.34], "for_holes": [3.64, 3.25]}}, "upward_field_in_the_film_MV_per_cm": {"r²SCAN+rVV10": 1.8, "PBEsol": 1.5, "LDA": 1.4, "RPBE": 1.6, "TASK": 2.4}, "r²SCAN+rVV10_in_the_middle": {"upward_polarisation_of_its_structure_at_no_field_uC_per_cm2": 56.2, "upward_displacement_field_uC_per_cm2": 57.0, "strain_across_the_film_percent": 0.0}, "r²SCAN+rVV10_cation_planes_from_the_bottom": {"height_A": [0.0, 2.49, 5.02, 7.55, 10.08, 12.62, 15.12, 17.54], "cations'_offset_above_their_layer's_anions_A": [null, 0.28, 0.29, 0.29, 0.29, 0.29, 0.24, -0.06], "that_offset_in_the_bulk_A": [-0.29, -0.29, -0.29, -0.29, -0.29, -0.29, -0.29, -0.29], "states_at_the_Fermi_level_per_eV_and_cation": [0.22, 0.012, 0.0012, 0.00014, 0.00044, 0.0061, 0.076, 1.5], "nearest_phase_of_each_pair_of_neighbouring_layers": ["polar upwards", "polar upwards", "polar upwards", "polar upwards", "polar upwards", "polar upwards", "distorted"], "cations'_mean_Bader_charge_e": [2.22, 2.66, 2.67, 2.67, 2.67, 2.66, 2.62, 1.59]}, "r²SCAN+rVV10_interfaces": {"bottom": {"outermost_cations_to_the_electrode's_first_plane_A": 2.78, "that_plane's_buckling_A": 0.16, "outermost_non-metals'_heights_beyond_those_cations_A": {"O": [1.41, 1.47, 1.49, 1.58, 1.58, 1.69]}, "contacts_from_the_film_to_the_electrode": [{"pair": "O–Ti", "per_nm2": 22.7, "shortest_and_mean_A": [2.08, 2.15]}, {"pair": "Hf–Ti", "per_nm2": 11.4, "shortest_and_mean_A": [2.94, 3.34]}, {"pair": "Zr–Ti", "per_nm2": 11.4, "shortest_and_mean_A": [2.99, 3.36]}], "the_film_is_reconstructed_here": "Its atoms under the outermost cations lie up to 1.1 Å from the bulk's sites.", "Bader_charge_of_the_electrode's_nearer_half_e_per_nm2": 6.07, "outermost_non-metals'_mean_Bader_charges_e": {"O": -1.41}, "search": "PET-MAD relaxed 192 structures, and DFT tried 4. In J/m² over the chosen one they had 0.00, 0.08, 0.08, 0.11 in r²SCAN+rVV10, roughly, and 0.00, 0.01, 0.04, 0.08 on PET-MAD."}, "top": {"outermost_cations_to_the_electrode's_first_plane_A": 2.67, "that_plane's_buckling_A": 0.47, "outermost_non-metals'_heights_beyond_those_cations_A": {"O": [1.04, 1.04, 1.36, 1.41, 1.47, 1.55, 1.65, 1.66, 1.68, 1.69, 1.71, 1.79]}, "contacts_from_the_film_to_the_electrode": [{"pair": "O–Ti", "per_nm2": 41.6, "shortest_and_mean_A": [1.93, 2.06]}, {"pair": "Mo–Ti", "per_nm2": 22.7, "shortest_and_mean_A": [2.69, 3.32]}], "the_film_is_reconstructed_here": "Its outermost cations lie up to 1.2 Å from the bulk's sites, and its atoms under the outermost cations lie up to 1.1 Å from the bulk's sites.", "Bader_charge_of_the_electrode's_nearer_half_e_per_nm2": 12.84, "outermost_non-metals'_mean_Bader_charges_e": {"O": -1.21}, "search": "PET-MAD relaxed 192 structures, and DFT tried 4. In J/m² over the chosen one they had 0.01, 0.00, 0.02, 0.11 in r²SCAN+rVV10, roughly, and -0.02, 0.00, 0.09, 0.12 on PET-MAD."}}, "r²SCAN+rVV10_structure": {"formula": "O102Mo6Hf21Zr21Ti40N30", "cell_A": [[5.245, 0.0, 0.0], [0.005, 15.105, 0.0], [0.154, -0.139, 30.206]], "only_these_atoms_are_printed": "those from 0.7 Å inside the outermost cations' planes to 3.7 Å outside", "atoms_x_y_z_A": "Ti 3.45 14.81 -2.88; Ti 0.78 13.34 -2.85; Ti 0.76 1.28 -2.83; Ti 0.79 7.33 -2.79; Ti 3.43 5.71 -2.76; Ti 3.27 2.75 -2.76; Ti 3.29 11.83 -2.75; Ti 3.40 8.81 -2.75; Ti 0.77 10.33 -2.73; Ti 0.68 4.27 -2.72; O 1.69 14.83 -1.69; O 4.24 13.39 -1.58; O 4.26 1.24 -1.58; O 1.51 11.90 -1.49; O 1.50 2.74 -1.47; O 4.19 4.09 -1.41; Zr 2.55 9.96 -0.04; Hf 5.15 2.52 -0.04; Zr 2.56 4.91 -0.02; Hf 5.24 12.48 0.00; Hf 5.16 7.49 0.01; Zr 2.63 15.05 0.09; O 3.54 11.59 0.69; Mo 4.48 10.57 17.35; Mo 5.00 0.39 17.39; Mo 3.02 12.41 17.54; Mo 3.07 8.00 17.61; Mo 1.42 4.66 17.66; Mo 4.04 2.11 17.69; O 4.80 12.34 18.58; O 2.13 6.34 18.58; O 5.07 5.11 18.90; O 1.77 11.36 18.95; O 4.47 7.46 19.01; O 1.90 8.75 19.09; O 2.61 3.94 19.19; O 2.67 1.17 19.20; O 2.65 13.50 19.22; O 4.48 10.03 19.23; O 0.08 14.79 19.25; O 0.01 2.53 19.33; Ti 0.85 12.97 19.93; Ti 3.60 5.77 19.97; Ti 3.49 11.66 20.09; Ti 0.95 7.24 20.16; Ti 0.87 4.09 20.24; Ti 0.96 10.11 20.27; Ti 3.56 8.66 20.35; Ti 3.53 2.63 20.37; Ti 1.01 1.11 20.38; Ti 3.52 14.79 20.39"}}, "notes_on_the_results": {"doubts": ["With the film polarised downwards, it didn't keep its starting state throughout. Its polarisation reversed."]}, "run_times": ["r²SCAN+rVV10 relaxation of the film's bulk crystal in VASP (12 atoms): 974 s on 32 vCPUs (AMD EPYC).", "r²SCAN+rVV10, PBEsol, LDA, RPBE, TASK band edges of the film's bulk crystal in VASP (12 atoms): 110 s on 32 vCPUs (AMD EPYC).", "HSE06 band edges of the film's bulk crystal in VASP (12 atoms): 2,856 s on 32 vCPUs (AMD EPYC).", "r²SCAN+rVV10 Berry phases and PBEsol optical permittivity of the film's bulk crystal in VASP (12 atoms): 1,084 s on 32 vCPUs (AMD EPYC).", "r²SCAN+rVV10 relaxation of an electrode's bulk crystal in VASP (8 atoms): 752 s on 16 vCPUs (AMD EPYC).", "search for an interface's structure with the learned potential PET-MAD, 4 runs (142 to 148 atoms): 735 to 835 s each on 32 vCPUs (AMD EPYC, Intel Xeon).", "first relaxation of a capacitor with the learned potential PET-MAD, 18 runs (178 to 220 atoms): 14 to 47 s each on 8 vCPUs (AMD EPYC, Intel Xeon).", "r²SCAN+rVV10 relaxation of a capacitor in VASP, with steps from PET-MAD, 25 runs (178 to 220 atoms): 2,340 to 11,445 s each on 32 vCPUs (AMD EPYC, Intel Xeon).", "r²SCAN+rVV10 single point of a capacitor in VASP, with Bader charges by critic2, 3 runs (214 to 220 atoms): 2,068 to 4,309 s each on 32 vCPUs (AMD EPYC, Intel Xeon).", "PBEsol, LDA, RPBE single points of a capacitor in VASP, 3 runs (214 to 220 atoms): 2,425 to 3,061 s each on 32 vCPUs (AMD EPYC, Intel Xeon).", "PBEsol single point of a capacitor in VASP, 3 runs (214 to 220 atoms): 2,505 to 4,346 s each on 32 vCPUs (AMD EPYC).", "r²SCAN+rVV10 single point of a capacitor with spin in VASP, 3 runs (214 to 220 atoms): 4,607 to 5,934 s each on 32 vCPUs (AMD EPYC).", "TASK single point of a capacitor in VASP, 3 runs (214 to 220 atoms): 1,863 to 2,182 s each on 32 vCPUs (AMD EPYC, Intel Xeon).", "r²SCAN+rVV10 band edges and Berry phase of a crystal that repeats the film's middle in VASP, 3 runs (12 atoms): 80 to 93 s each on 32 vCPUs (AMD EPYC)."]}